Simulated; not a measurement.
{"formula": "Lu2Si2O7", "space_group": "P4_32_12", "property": "large polarons", "method": {"name": "r²SCAN, by Fröhlich's model and Feynman's solution of it, from the band masses, the Born charges and the vibrations at Γ", "program": "dft", "known_error": "In our tests on six simple semiconductors and halides, the electrons' coupling lay within 20% of the value that follows from measurements in five (listed by Devreese, arXiv:cond-mat/0004497) and was half of it in CuCl (whose measured phonon we took from memory), and holes, edges of d or f bands and compounds of Pb, Bi or Po weren't tested."}, "notes": ["Masses are in electron masses, at the polar phonons' energy from each band edge, and α is the Fröhlich coupling. The model leaves out short-range forces, which can trap a carrier whatever its α.", "Here k is in the reciprocal vectors of the cell that is given.", "The remaining notes are on the crystal's structure and ground state.", "A real form can lie above another if it is made at high pressure or temperature. DFT can also misrank two forms, as r²SCAN puts rutile above anatase, and hcp Co above bcc.", "The gap in r²SCAN is typically 20 to 30% too narrow, by our tests."], "caution": "The crystal's structure or ground state is in some doubt; see the notes after the results.", "values": {"electron_frohlich_coupling": 2.01, "electron_polaron_binding_meV": 143, "electron_polaron_mass_m_e": 0.71, "hole_frohlich_coupling": null, "hole_polaron_binding_meV": null, "hole_polaron_mass_m_e": null, "mean_longitudinal_polar_phonon_meV": 69}, "structure": {"cell": {"a": 6.556, "c": 11.953}, "sites": [["Lu", "8b", 0.1247, 0.3523, 0.3841], ["Si", "8b", 0.0987, 0.1528, 0.8721], ["O", "4a", 0.185, 0.185, 0], ["O", "8b", 0.0286, 0.0684, 0.6248], ["O", "8b", 0.0535, 0.6649, 0.3238], ["O", "8b", 0.1385, 0.3058, 0.2017]], "relaxed_in": "r²SCAN", "starting_structure": "a measured one from the Crystallography Open Database"}, "ground_state": {"method": "r²SCAN", "program": "dft", "energy_above_hull_meV_per_atom": 9, "magnetic_order": "none"}, "notes_on_the_results": {"notes": ["ε∞ is 3.29 and ε₀ is 9.43, and 1/ε∞ − 1/ε₀, as a mean over directions, is 0.198. The longitudinal polar modes that screen most lie between 31 and 134 meV. One mean stands for them only roughly.", "Electrons, at Γ: the conductivity mass is 0.48, and α uses ⟨√m⟩² = 0.49. Summed over the polar modes, α is 2.01, and with a mean phonon of 69 meV the length √(ħ/2mω) is 10.6 Å. The polaron is bound by 143 meV, and its mass is 0.71.", "Holes, at a point near k = (0.29, 0.19, 0): their bands are flat in some direction, so they have no mass, and the model doesn't apply.", "The remaining notes are on the crystal's structure and ground state.", "The crystal lies 9 meV per atom above another structure of this formula, a measured one (COD 8100597) in space group C2/m."]}, "run_times": {"this_property": ["r²SCAN DFPT Γ-point phonons, permittivity and Born charges with their ground state (44 atoms, 16 k-points, further k-points of its own for the field's response): 2.8 min on 16 vCPUs (AMD EPYC).", "r²SCAN single point with band energies, 2 runs (44 atoms, 16 k-points): 26 s (bands at 49 k-points) and 2.6 min (bands at 196 k-points) on 16 vCPUs (AMD EPYC).", "Together these used 92 vCPU-minutes."]}}